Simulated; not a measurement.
{"fragment": "iPr-amd", "formula": "C8H17N2", "abbreviations": {"iPr-amd": "N,N'-diisopropylacetamidinate, C8H17N2"}, "face": "CoAl(110)", "about": "Part of a network of reactions for the thermal atomic layer deposition of CoAl on itself. The slab was cut from the crystal at rev-vdW-DF2's lattice (a = 2.839 Å), and is 6.2 Å thick, with its lowest 50% of atoms held and Al and Co outermost. It's the face that NiAl and RhAl have lowest in rev-vdW-DF2, and its surface energy is 5% above that of CoAl's own lowest, (210), at the middle of the film's range of chemical potentials. In rev-vdW-DF2's tests of this slab with Cl, CO and an adatom, a finer k-mesh than the energies' moved an energy of adsorption by up to 0.02 eV (0.8%), a wider cell (where the site was the same) by 0.006 eV (0.3%), and more held layers by 0.04 eV (1.9%), where the percentages are of those energies' mean size. The clean slab has no moment in rev-vdW-DF2, but r²SCAN+rVV10 has a magnetic state that is 41 meV an atom lower, which isn't used.", "method": "Plane-wave PAW DFT. rev-vdW-DF2 made the structures and vibrations, from starts that learned potentials proposed, and r²SCAN+rVV10, optB88-vdW and RPBE are single points on those structures. optB88-vdW is close kin to rev-vdW-DF2, so their agreement shows little, and RPBE has no dispersion, so it binds large fragments too weakly. A star marks what is adsorbed. Each fragment is alone in its cell on a clean face, where a film that grows is crowded and rough. Energies are electronic, with no zero-point energy unless they say so. The slab is Al56Co56, with its lowest 56 atoms held, in a cell of 1.60 nm² by 25 Å, with a dipole correction. Its k-mesh is 2×2 shifted for structures and 2×2 shifted for energies, which are extrapolated from a Gaussian smearing of 0.2 eV. Each energy had a search for lower electronic states. rev-vdW-DF2's also tested for a magnet, and the other methods have spin only where it found one. Free molecules and solids were relaxed in rev-vdW-DF2 too, in cells and meshes of their own, and each method has one cutoff for them and the slab. Atoms count as bonded within 1.22 times the sum of their covalent radii plus 0.1 Å, and hollows of different stacking aren't told apart. Wavenumbers are with the slab held still, so by the reduced mass the stretch of a bond to one of its atoms is too low, by up to about half where that atom is much the lighter.", "search": "The learned potential PET-MAD relaxed 112 starts, which were made by docking it at random sites. It then tried 96 changes to the lowest. Another learned potential relaxed 144 more starts. DFT relaxed 4 of the proposed structures.", "known_errors": ["Against 9 binding energies of H, O and small molecules on Ru, Rh and Ir, derived from measurements, the mean absolute error was 0.33 eV (29% of the mean size) in rev-vdW-DF2, 0.49 (43%) in r²SCAN+rVV10, 0.33 (29%) in optB88-vdW and 0.29 (25%) in RPBE. In rev-vdW-DF2, all of them were too strong. RPBE's error is mostly that of NH₃ and two alkanes, which it binds too weakly or not at all. In rev-vdW-DF2, 7 differences between them of over 0.2 eV (0.61 on average) were 25% off, and 100% had the right sign. So rev-vdW-DF2 missed our pass mark (0.2 eV and 25%, with differences under 50% off and 85% right in sign). Trends between faces are barely tested. No measured case had a halogen, a precursor or a large ligand, or was on Mo or a compound.", "A random 75 early fragments were searched again, about three times as hard and from another seed. In rev-vdW-DF2 that found a state over 0.1 eV lower (3% of a mean formation energy) in 6 of them, by at most 0.8 eV. The larger ones among them had had about 50 to 65 starts on PET-MAD, where later ones have 112."], "first_starts_that_became_something_else_on_PET-MAD": {"CH3CH(CH3)NC(CH2)NCH(CH3)CH3* + H*": 3, "CH3CH(CH3)NC(CH3)NC(CH3)CH3* + H*": 2}, "formation_energy_eV": {"reaction": "8 CH4(g) + 2 NH3(g) → iPr-amd* + 10.5 H2(g)", "rev-vdW-DF2": 5.11, "r²SCAN+rVV10": 5.81, "optB88-vdW": 5.01, "RPBE": 8.96, "range": "3.95 eV, 63% of their mean size (0.80 eV without RPBE)", "signs": "agree"}, "in_rev-vdW-DF2": {"bonded": "C to 1 Co; N to 1 Al and 1 Co (×2)", "bonds_to_the_slab_Å": {"C5–Co(s)": [2.02], "N6–Co(s)": [1.98], "N6–Al(s)": [2.09], "N17–Al(s)": [1.93], "N17–Co(s)": [2.07]}, "own_bonds_Å": {"C1–C5": 1.52, "C5–N6": 1.4, "N6–C7": 1.51, "C7–C9": 1.53, "C7–C13": 1.53, "C5–N17": 1.44, "N17–C18": 1.51, "C18–C20": 1.53, "C18–C24": 1.53}, "bader_charge_e": -1.22, "bader_charges_e": {"C1": 0.02, "C5": 0.59, "N6": -1.21, "C7": 0.29, "C9": 0.02, "C13": 0.02, "N17": -1.26, "C18": 0.29, "C20": 0.02, "C24": 0.01}, "work_function_eV": {"clean": 5.01, "with_it": 4.12}, "d_band_centre_of_the_bonded_atoms_when_clean_eV": -0.72, "largest_move_of_a_slab_atom_Å": 0.3, "wavenumbers_cm-1": "74 80 90 107 125 128 187 191 219 227 232 251 256 277 318 330 346 368 392 402 423 448 500 565 617 667 727 782 843 878 896 904 917 926 934 969 1006 1079 1096 1097 1116 1137 1145 1163 1207 1235 1295 1340 1344 1345 1349 1351 1363 1369 1412 1417 1423 1427 1431 1438 1444 1448 1456 1466 2453 2771 2928 2929 2930 2933 2935 2993 2994 2997 3003 3006 3015 3017 3021 3027 3072", "poses_and_their_eV_above_it_on_the_structures_mesh": [["C to 1 Co; N to 1 Al and 1 Co (×2)", 0.0], ["C to 1 Co; N to 1 Al and 1 Co (×2)", 0.09], ["C to 1 Co; N to 1 Al and 1 Co (×2)", 0.23]], "structure_Å": "C1 0.00 0.00 2.84; H2 1.04 0.31 2.71; H3 -0.03 -1.09 2.74; H4 -0.32 0.27 3.86; C5 -0.83 0.72 1.79; N6 -2.19 0.41 1.58; C7 -2.99 -0.57 2.40; H8 -3.69 -1.06 1.65; C9 -2.36 -1.73 3.17; H10 -1.86 -1.41 4.09; H11 -3.18 -2.41 3.45; H12 -1.66 -2.32 2.56; C13 -3.90 0.24 3.33; H14 -3.30 0.75 4.10; H15 -4.46 1.01 2.77; H16 -4.62 -0.43 3.83; N17 -0.38 2.04 1.47; C18 -0.14 3.01 2.60; H19 -0.10 3.99 2.07; C20 -1.35 3.08 3.54; H21 -1.22 3.93 4.23; H22 -2.28 3.23 2.97; H23 -1.45 2.17 4.14; C24 1.18 2.87 3.35; H25 1.17 2.08 4.11; H26 2.01 2.68 2.65; H27 1.40 3.82 3.87; Co(s) -1.17 -0.06 -0.05; Al(s) -3.47 1.08 0.07; Al(s) -1.31 2.80 -0.04; Co(s) 0.98 1.73 -0.06"}, "run_times": ["a search for a fragment's poses with the learned potential PET-MAD (139 atoms): 1,004 s on 16 vCPUs (AMD EPYC).", "relaxations with a learned potential, and not DFT (139 atoms): 35 s on one shared H100.", "rev-vdW-DF2 relaxation of a slab, 5 runs (112 to 139 atoms): 90 to 825 s each on 16 vCPUs (AMD EPYC, Intel Xeon).", "rev-vdW-DF2 single point on a slab, with a search for lower electronic states, 3 runs (112 to 139 atoms): 39 to 1,144 s each on 16 vCPUs (AMD EPYC).", "r²SCAN+rVV10 single point on a slab, with a search for lower electronic states, 2 runs (112 to 139 atoms): 229 to 271 s each on 16 vCPUs (AMD EPYC, Intel Xeon).", "optB88-vdW single point on a slab, with a search for lower electronic states, 2 runs (112 to 139 atoms): 52 to 59 s each on 16 vCPUs (AMD EPYC).", "RPBE single point on a slab, with a search for lower electronic states, 2 runs (112 to 139 atoms): 37 to 72 s each on 16 vCPUs (AMD EPYC).", "rev-vdW-DF2 force constants of an adsorbate by finite differences in the DFT code, 5 runs (139 atoms): 921 to 1,840 s each on 16 vCPUs (AMD EPYC, Intel Xeon)."]}